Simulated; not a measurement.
{"formula": "Sr2AcNpN4", "space_group": "P2/m", "property": "orbital make-up of the electronic states", "method": {"name": "r²SCAN, with Löwdin's projections of the states", "program": "our DFT code", "known_error": "In our tests on 61 crystals, our DFT code and VASP agreed within 0.05 eV on a centre and 1 point on a share nine times in ten, but another choice of orbitals often changes a share by 10 to 60% of itself, and typically moves a centre by 0.1 eV, or by 0.3 for an early metal's d and 0.7 for a metal's p."}, "notes": ["Our DFT code projects the states on free atoms' orbitals, made orthogonal by Löwdin's method, and our own script averages over energy, so counts and shares are approximate.", "A shell's centre is the mean energy of the middle 80% of its filled states, over all its element's atoms, and its marks are the means around their 10% and 90% points. Its count includes its share of the bonds, so a formally empty shell has one too.", "What a shell has below the lowest energy that is counted, as in the 2s bands of N, O and F, is left out, so its count can be short.", "Energies are from the valence-band top, and states are counted down to −12 eV. A shell may have gaps between its marks, so its centre is a mean and needn't be a level. Weight in a distant band can pull a mark far out, and the centre too.", "In reality the 5f states of Np are much changed by spin–orbit coupling and by correlation, which are left out, so their figures are only a rough guide.", "The shares of the highest filled and the lowest empty state are means over any states that are degenerate with them. Those within 0.3 eV can differ, since a flatter band nearby can outweigh that state.", "The rest of the states lies in shells that aren't named, such as most elements' outer s, or in no orbital, as between the atoms. Most metals' empty p shells aren't projected on, so their neighbours' counts and shares take in part of that weight.", "The empty d shell of Sr is projected on for the shares, and not for the counts.", "The d shells of Sr, Ac and Np are wide enough to take in part of the neighbours' states, so their weight in the filled states can be too high.", "The f shell of Ac is empty in the free atom, so its count is mixed in from other states, and its weight in the filled states depends much on the projection.", "The remaining notes are on the crystal's structure and ground state.", "A partly filled 5f shell has several states in r²SCAN, and a calculation can end in one that is up to 0.1 eV per atom above the lowest, with another gap and another ranking of the magnetic orders.", "The ground state's moments on neptunium are the spins alone, without the orbital moments that spin–orbit coupling brings. The real moments on neptunium, and their order, may be quite different, or they may vanish.", "r²SCAN puts the filled 5f levels of neptunium too high and the empty ones too low, so the real gap may be much wider than r²SCAN's.", "The ground state's two gaps alone don't show whether spin–orbit coupling has inverted the bands.", "With spin–orbit coupling a gap in r²SCAN is usually too narrow, unless the bands are inverted, so it needn't be nearer the real one than the gap without.", "r²SCAN can choose the wrong magnetic order, or give one to a crystal that really has none."], "values": {"filled_shells": {"Ac 6d": {"electrons_per_atom": 1.5, "centre_eV": -2.57, "lower_mark_eV": -5.3, "upper_mark_eV": -1.3}, "Ac 5f": {"electrons_per_atom": 0.5, "centre_eV": -2.71, "lower_mark_eV": -9.6, "upper_mark_eV": -0.9}, "Np 6d": {"electrons_per_atom": 1.9, "centre_eV": -2.7, "lower_mark_eV": -4.4, "upper_mark_eV": -1.6}, "Np 5f": {"electrons_per_atom": 3.8, "centre_eV": -1.24, "lower_mark_eV": -2.5, "upper_mark_eV": -0.2}, "N 2p": {"electrons_per_atom": 4.1, "centre_eV": -2.15, "lower_mark_eV": -3.4, "upper_mark_eV": -1.0}}, "shares_within_0.3_eV_of_the_valence_band_top_percent": {"Np 5f": 68, "N 2p": 21, "Sr 4d": 4, "Np 6d": 2, "Ac 6d": 2, "Ac 5f": 1, "the rest": 2}, "shares_within_0.3_eV_of_the_conduction_band_bottom_percent": {"Sr 4d": 48, "Ac 6d": 24, "Np 5f": 12, "Np 6d": 8, "N 2p": 3, "the rest": 3}, "shares_of_the_highest_filled_state_percent": {"Np 5f": 78, "N 2p": 18, "Ac 6d": 1, "Sr 4d": 1, "Ac 5f": 1, "the rest": 1}, "shares_of_the_lowest_empty_state_percent": {"Sr 4d": 59, "Ac 6d": 27, "Np 6d": 8, "N 2p": 2, "the rest": 3}}, "structure": {"cell": {"a": 6.384, "b": 3.733, "c": 6.463, "beta": 109.69}, "sites": [["Sr", "1a", 0, 0, 0], ["Sr", "1f", 0, 0.5, 0.5], ["Ac", "1e", 0.5, 0.5, 0], ["Np", "1g", 0.5, 0, 0.5], ["N", "2m", 0.3036, 0, 0.7059], ["N", "2n", 0.2761, 0.5, 0.2693]], "relaxed_in": "r²SCAN", "starting_structure": "a calculated one from the Alexandria database"}, "ground_state": {"method": "r²SCAN", "program": "our DFT code", "energy_above_hull_meV_per_atom": 55, "magnetic_order": "antiferromagnetic"}, "run_times": {"this_property": ["Our DFT code, r²SCAN single point with density of states, 2 runs (16 atoms, 120 k-points, 675-point k-mesh for the density of states, spin-polarised): 96 s to 2.1 min each on 16 vCPUs (Intel Xeon).", "Of these, the runs added for the analysis of the shells (methods run: r²SCAN) used 34 vCPU-minutes.", "Of these, the runs added for the analysis of the band edges (methods run: r²SCAN) used 26 vCPU-minutes.", "A calculation may also rest on runs that weren't added for it."]}}